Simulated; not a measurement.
{"formula": "Sc2GeSe4", "space_group": "Fd-3m", "property": "self-trapping of a carrier as a small polaron", "of": {"carrier": "electron"}, "method": {"name": "r²SCAN+rVV10 supercell at one k-point, searched from several distortions in PBEsol, with the carrier's self-interaction avoided by taking its energy from an orbital of the distorted, neutral cell and its forces from a run with a twentieth of it", "program": "VASP 6.6.1, with our DFT code for the permittivities", "known_error": "In 34 cases in oxides and halides, of which only three were free holes, it agreed with measurement on whether a carrier traps itself."}, "notes": ["A starting distortion around a single atom was calculated for Sc and Ge, and for no other element."], "caution": "The crystal's structure or ground state is in some doubt; see the notes after the results.", "structure": {"origin_choice": 2, "cell": {"a": 11.253}, "sites": [["Sc", "16c", 0, 0, 0], ["Ge", "8b", 0.375, 0.375, 0.375], ["Se", "32e", 0.2402, 0.2402, 0.2402]], "relaxed_in": "r²SCAN+rVV10", "starting_structure": "a calculated one from the Open Quantum Materials Database"}, "values": {"trapping_energy_eV": 0.0}, "ground_state": {"method": "r²SCAN+rVV10", "program": "our DFT code", "energy_above_hull_meV_per_atom": 88, "magnetic_order": "none"}, "notes_on_the_results": {"notes": ["The supercell has 56 atoms, and its images lie 11.3 Å apart. In that cell, at one mean-value k-point, away from Γ, VASP relaxed three starting distortions with PBEsol, in which none bound the electron, and then the likeliest of them with r²SCAN+rVV10. In r²SCAN+rVV10, at that k-point, the undistorted cell's lowest empty orbital is 69% on Sc, 21% on Ge and 10% on Se, counting only what lies within spheres about the atoms, which would miss much of it if it is s-like.", "No self-trapped electron was found. From the likeliest starting structure it spread too far to count as localised in both functionals, even when the forces that it exerts on the atoms were artificially increased. So the trapping energy is given as 0. A large polaron, wider than the cell, isn't ruled out.", "The remaining notes are on the crystal's structure and ground state.", "Another structure of this formula, one built by analogy in space group Pnma, lies 16 meV per atom below the crystal.", "At its size, the gap in r²SCAN+rVV10 is typically 20 to 40% too narrow, by our tests, and can be under half the real one."]}, "run_times": {"this_property": ["Our DFT code, r²SCAN single point, 2 runs (14 atoms): 8 s (3×3×3 k-mesh) and 10 s (5×5×5 k-mesh) on 4 vCPUs (AMD EPYC).", "Our DFT code, r²SCAN single point with band energies, 3 runs (14 atoms, 4×4×4 k-mesh): from 12 s (bands at 15 k-points) to 16 s (bands at 33 k-points) on 4 vCPUs (AMD EPYC), summing to 42 s.", "Our DFT code, r²SCAN DFPT Γ-point phonons, permittivity and Born charges with their ground state (14 atoms, 4×4×4 k-mesh, 6×6×6 k-mesh for the density and further k-points of its own for the field's response): 73 s on 16 vCPUs (AMD EPYC).", "pydefect, finite-size charge corrections: 2 s on 4 vCPUs (Intel Xeon)."]}}